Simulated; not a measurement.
{"material": "amorphous SiO₂/largely crystalline HfO₂ with an oxide layer of 50% Al and 50% Ca, at 3.6×10¹⁴ cations/cm²", "family": "thinner and thicker dipole layers between amorphous silica and largely crystalline hafnia", "design": {"dopant": "Al", "codopant": "Ca", "share": 50, "cations": 4}, "added_cations_1e14_per_cm2": {"Al": 1.81, "Ca": 1.81}, "method": "Learned potentials made this structure. NEP89 quenched the two films, and PET-MAD relaxed them, and then, with every mass set to 25 u, melted the middle of the stack at 5000 K, held it at 3200 K for 4.5 ps, cooled it to 1400 K in 9 ps and then to 100 K, and relaxed it. r²SCAN at 500 eV (PAW, Γ point, dipole correction) then relaxed it for up to 12 steps, towards 0.12 eV/Å. Atoms tagged 0 stayed where the potentials put them, and those tagged 2 moved as one body. The undoped stacks' and crystalline oxides' values were calculated beforehand in the DFT code, with the same PAW files. A threshold shift is the vacuum step of a blank, which is the same stack with a layer of HfO₂, less this stack's. The blank's layer has as many cations as this one. What HSE06 adds to the blank is taken from a blank with eight. No cell was tested for whether bonds still join the silica to the hafnia.", "check_against_measurements": "At this dose the method failed its check. With La, Al and Y, mean shifts from the blank were 0.165 V off, where predicting no shift gives 0.166, though the three came out in the measured order. From the stack with no layer, which wasn't the check's zero, they were 0.05 V off. The measured values were interpolated or scaled from other doses, and the other elements and quantities are unchecked at this one. Measured with Al alone, in other stacks: +40 mV for each 10¹⁴/cm² (Suarez-Segovia et al., IEEE Electron Device Letters), and +0.12 V for 0.56 nm of its oxide (Zheng et al., IEEE Transactions on Electron Devices, 2022). No measured shift was compared for Ca.", "limits": "There is no silicon channel, gate metal or fixed charge, and the layer was put at the interface by hand. The potentials have no explicit long-range electrostatics. PET-MAD's energies favour large dipoles more than r²SCAN's do, so it probably exaggerates differences between layers. The slab's free faces can set its gap. The melt's height is fixed by an assumed volume for each oxide, which the added thickness mostly repeats.", "note": "This is one small glass. Its step scatters from glass to glass by 0.6 to 1.2 V, depending on the layer, so only the mean of many is a prediction. A state's shares are as the DFT code divides it among the atoms, and another division would give other shares.", "zero_of_the_shifts": "The blank only adds HfO₂ to HfO₂, which should shift nothing, yet its vacuum step lies 0.21 ± 0.05 V from that of the stack with no layer, for an unknown cause. So the zero of these shifts is unsure by about that much, and those from the blank were mostly more negative than the measured ones.", "threshold_shift_of_all_cells_V": {"mean": -0.305, "standard_error": 0.076, "cells": 128, "mean_from_the_stack_with_no_layer": -0.091}, "r2SCAN": {"vacuum_step_hafnia_less_silica_eV": -1.631, "slab_gap_eV": 3.781, "highest_filled_state_shares": {"O": 0.93, "Si": 0.07, "Hf": 0.0, "Al": 0.0, "Ca": 0.0}, "lowest_empty_state_shares": {"O": 0.39, "Si": 0.0, "Hf": 0.61, "Al": 0.0, "Ca": 0.0}, "threshold_shift_V": 0.22, "largest_force_left_eV_per_angstrom": 0.086, "dopants": {"Al": {"effective_coordination_number": 3.96, "oxygen_bond_angstrom": 1.747, "share_of_its_oxygens_on_Si": 0.75, "share_of_its_oxygens_on_Hf": 0.5}, "Ca": {"effective_coordination_number": 4.86, "oxygen_bond_angstrom": 2.349, "share_of_its_oxygens_on_Si": 0.55, "share_of_its_oxygens_on_Hf": 0.64}}, "Si_O_Si_bridges": 40, "oxygens_on_one_Si": 15, "O_O_bonds": 0}, "structure_from_the_learned_potentials": {"cell_angstrom": [10.5, 10.5, 28.0], "elements": "O Si O Si O O Si Si O Si O Si O O O O Si O O O O Si Si O O O Si O O O O O Si O O O O Si O O O O Si O O Si Si Si O O O Si O O Si O O O O O O Si Si O O O O O Si Si Si Si O Hf O O Hf O O O Hf Hf O O O Hf O Hf O Hf O O Hf O O O O Hf O O O O O Hf Hf O O Hf Hf O O Hf Hf O Hf O O Hf O O O O O O O O Hf O Hf O Hf O O O O O O Hf O O O Hf Hf Hf O O Al Ca O O O Ca Al", "tags": "001110000111110001010111100110010101011101101011111100110110000000000011112222222112121111212222121111112121222222222121111222211122121211112111111111111", "positions_angstrom": [[10.264, 2.8, 5.643], [2.263, 7.018, 7.187], [3.994, 4.75, 12.827], [5.587, 1.617, 12.008], [5.121, 0.213, 11.364], [3.798, 2.827, 8.432], [10.419, 5.594, 7.683], [8.931, 3.667, 6.152], [3.517, 6.931, 6.184], [4.067, 5.405, 14.308], [5.028, 2.68, 10.88], [3.636, 2.692, 10.05], [7.656, 4.176, 11.654], [8.526, 10.37, 8.555], [2.628, 7.058, 8.768], [5.298, 7.05, 8.008], [6.586, 6.3, 8.6], [7.95, 5.468, 15.342], [7.691, 7.498, 8.665], [8.934, 6.256, 10.64], [1.378, 5.684, 7.004], [8.439, 2.772, 11.639], [5.41, 9.144, 11.285], [9.046, 2.524, 10.128], [0.503, 0.312, 11.197], [4.754, 1.205, 6.491], [3.985, 2.627, 6.828], [7.22, 1.722, 12.018], [9.629, 2.8, 12.699], [5.816, 10.239, 8.462], [1.142, 0.468, 6.273], [4.262, 8.465, 10.34], [9.658, 3.0, 8.713], [2.511, 10.27, 12.844], [2.437, 2.69, 6.28], [1.349, 4.786, 12.615], [10.167, 6.987, 8.459], [7.553, 5.725, 11.339], [2.841, 4.039, 10.476], [6.865, 9.103, 10.502], [7.506, 3.908, 5.366], [1.623, 8.522, 10.77], [7.221, 9.818, 9.101], [3.308, 9.922, 7.583], [10.236, 6.841, 14.439], [5.055, 7.336, 6.421], [0.516, 9.578, 10.145], [9.097, 7.418, 9.557], [6.402, 5.863, 10.15], [4.812, 1.668, 13.452], [9.64, 8.739, 10.291], [2.745, 4.91, 11.805], [1.452, 8.335, 6.679], [1.031, 9.946, 8.68], [2.895, 7.653, 10.235], [2.719, 1.451, 10.589], [5.306, 8.948, 6.197], [2.819, 6.477, 11.353], [7.41, 6.581, 12.648], [5.923, 6.235, 5.555], [10.247, 4.506, 8.865], [1.723, 9.815, 7.258], [6.281, 4.722, 6.127], [6.855, 5.044, 7.616], [4.933, 3.802, 6.199], [8.547, 2.899, 7.535], [9.44, 5.187, 6.462], [0.447, 2.175, 8.128], [0.943, 2.064, 6.558], [4.836, 10.209, 7.156], [1.861, 0.917, 11.872], [9.228, 6.44, 15.562], [2.941, 6.558, 14.611], [4.293, 7.891, 15.78], [0.655, 6.456, 22.571], [0.65, 8.897, 22.633], [9.404, 2.51, 22.21], [2.4, 6.505, 20.612], [4.15, 6.454, 22.569], [2.401, 1.257, 20.628], [2.4, 7.751, 22.201], [4.357, 4.178, 17.307], [3.887, 2.456, 18.205], [9.401, 9.23, 20.819], [7.729, 7.988, 18.645], [5.903, 2.509, 22.21], [0.635, 7.785, 18.54], [5.752, 1.22, 18.4], [0.617, 3.512, 15.175], [2.208, 6.461, 18.496], [5.898, 6.509, 20.612], [1.768, 2.055, 13.06], [0.654, 5.092, 21.094], [2.401, 3.975, 20.813], [7.652, 8.898, 22.634], [0.652, 3.654, 22.629], [3.991, 9.554, 14.942], [9.401, 7.753, 22.203], [7.632, 0.431, 18.993], [5.331, 6.427, 14.566], [2.368, 4.848, 17.241], [5.894, 5.529, 17.063], [4.157, 4.166, 15.345], [7.665, 4.359, 17.033], [4.152, 10.344, 21.11], [0.542, 5.262, 19.0], [9.404, 6.505, 20.616], [0.565, 3.889, 17.058], [7.653, 10.345, 21.113], [5.903, 3.98, 20.815], [7.653, 1.212, 22.587], [2.402, 2.507, 22.211], [0.652, 10.344, 21.111], [9.405, 3.975, 20.811], [7.655, 5.092, 21.092], [0.655, 1.21, 22.587], [4.15, 8.896, 22.631], [9.512, 1.156, 18.404], [4.153, 1.21, 22.586], [5.465, 8.452, 12.693], [2.778, 7.765, 17.081], [0.88, 2.361, 18.268], [9.054, 2.936, 17.439], [5.903, 9.234, 20.823], [7.655, 3.654, 22.625], [5.902, 1.261, 20.628], [5.901, 7.752, 22.201], [9.76, 5.489, 16.897], [9.458, 6.814, 18.539], [9.106, 7.75, 16.576], [4.151, 5.091, 21.094], [2.401, 9.23, 20.82], [7.751, 5.351, 18.847], [9.402, 1.256, 20.63], [6.17, 0.27, 16.79], [7.65, 6.457, 22.565], [4.144, 0.026, 18.981], [2.435, 1.025, 18.324], [5.476, 8.224, 17.416], [6.217, 3.04, 17.493], [4.151, 3.653, 22.627], [3.289, 0.763, 14.401], [7.441, 9.242, 16.859], [6.073, 6.783, 18.587], [0.691, 10.468, 18.904], [2.319, 0.664, 16.331], [6.479, 7.5, 13.724], [0.697, 9.158, 16.783], [9.218, 10.386, 16.914], [4.174, 5.617, 18.939], [6.902, 8.456, 15.132], [1.327, 7.184, 13.088], [0.589, 3.363, 13.437]]}, "structure_after_r2SCAN": {"cell_angstrom": [10.5, 10.5, 28.0], "elements": "O Si O Si O O Si Si O Si O Si O O O O Si O O O O Si Si O O O Si O O O O O Si O O O O Si O O O O Si O O Si Si Si O O O Si O O Si O O O O O O Si Si O O O O O Si Si Si Si O Hf O O Hf O O O Hf Hf O O O Hf O Hf O Hf O O Hf O O O O Hf O O O O O Hf Hf O O Hf Hf O O Hf Hf O Hf O O Hf O O O O O O O O Hf O Hf O Hf O O O O O O Hf O O O Hf Hf Hf O O Al Ca O O O Ca Al", "tags": "001110000111110001010111100110010101011101101011111100110110000000000011112222222112121111212222121111112121222222222121111222211122121211112111111111111", "positions_angstrom": [[10.264, 2.8, 5.643], [2.263, 7.018, 7.187], [3.986, 4.805, 12.773], [5.591, 1.671, 11.991], [5.108, 0.25, 11.403], [3.798, 2.827, 8.432], [10.419, 5.594, 7.683], [8.931, 3.667, 6.152], [3.517, 6.931, 6.184], [4.056, 5.527, 14.221], [5.038, 2.701, 10.838], [3.633, 2.719, 10.036], [7.609, 4.188, 11.651], [8.541, 10.386, 8.589], [2.628, 7.058, 8.768], [5.298, 7.05, 8.008], [6.586, 6.3, 8.6], [7.908, 5.802, 15.229], [7.691, 7.498, 8.665], [8.923, 6.216, 10.593], [1.378, 5.684, 7.004], [8.422, 2.8, 11.63], [5.389, 9.188, 11.263], [9.044, 2.541, 10.13], [0.467, 0.354, 11.157], [4.754, 1.205, 6.491], [3.985, 2.627, 6.828], [7.225, 1.734, 12.005], [9.605, 2.87, 12.697], [5.816, 10.239, 8.462], [1.142, 0.468, 6.273], [4.256, 8.553, 10.272], [9.658, 3.0, 8.713], [2.463, 10.349, 12.822], [2.437, 2.69, 6.28], [1.332, 4.882, 12.528], [10.167, 6.987, 8.459], [7.538, 5.733, 11.309], [2.844, 4.071, 10.446], [6.859, 9.146, 10.512], [7.506, 3.908, 5.366], [1.632, 8.565, 10.759], [7.222, 9.842, 9.107], [3.308, 9.922, 7.583], [10.204, 7.085, 14.268], [5.055, 7.336, 6.421], [0.496, 9.594, 10.137], [9.094, 7.411, 9.55], [6.374, 5.868, 10.141], [4.815, 1.812, 13.418], [9.645, 8.718, 10.306], [2.746, 4.976, 11.748], [1.452, 8.335, 6.679], [1.031, 9.946, 8.68], [2.909, 7.71, 10.2], [2.709, 1.477, 10.554], [5.306, 8.948, 6.197], [2.868, 6.54, 11.313], [7.418, 6.638, 12.581], [5.923, 6.235, 5.555], [10.247, 4.506, 8.865], [1.723, 9.815, 7.258], [6.281, 4.722, 6.127], [6.855, 5.044, 7.616], [4.933, 3.802, 6.199], [8.547, 2.899, 7.535], [9.44, 5.187, 6.462], [0.447, 2.175, 8.128], [0.943, 2.064, 6.558], [4.836, 10.209, 7.156], [1.824, 0.972, 11.825], [9.217, 6.739, 15.421], [2.932, 6.685, 14.486], [4.282, 8.064, 15.622], [0.633, 6.803, 22.426], [0.628, 9.245, 22.488], [9.383, 2.857, 22.065], [2.379, 6.852, 20.467], [4.129, 6.802, 22.424], [2.38, 1.605, 20.483], [2.379, 8.098, 22.056], [4.329, 4.449, 17.228], [3.868, 2.717, 18.073], [9.379, 9.577, 20.674], [7.709, 8.296, 18.45], [5.882, 2.857, 22.065], [0.622, 8.1, 18.401], [5.745, 1.5, 18.246], [0.621, 3.698, 15.077], [2.186, 6.764, 18.349], [5.877, 6.856, 20.467], [1.745, 2.152, 12.975], [0.632, 5.44, 20.949], [2.38, 4.323, 20.668], [7.631, 9.245, 22.49], [0.63, 4.002, 22.484], [4.009, 9.738, 14.827], [9.38, 8.101, 22.058], [7.616, 0.744, 18.859], [5.324, 6.528, 14.487], [2.35, 5.131, 17.135], [5.857, 5.807, 16.939], [4.121, 4.311, 15.286], [7.637, 4.65, 16.906], [4.13, 10.691, 20.966], [0.511, 5.586, 18.856], [9.383, 6.853, 20.471], [0.545, 4.181, 16.926], [7.631, 10.693, 20.968], [5.882, 4.327, 20.67], [7.632, 1.56, 22.442], [2.381, 2.855, 22.066], [0.63, 10.692, 20.966], [9.384, 4.323, 20.666], [7.634, 5.439, 20.947], [0.634, 1.558, 22.442], [4.128, 9.243, 22.486], [9.49, 1.462, 18.254], [4.132, 1.557, 22.441], [5.402, 8.433, 12.638], [2.747, 8.01, 16.896], [0.881, 2.644, 18.101], [9.044, 3.256, 17.327], [5.881, 9.581, 20.678], [7.634, 4.002, 22.48], [5.881, 1.609, 20.483], [5.88, 8.099, 22.056], [9.75, 5.79, 16.742], [9.451, 7.129, 18.386], [9.145, 8.064, 16.416], [4.13, 5.439, 20.949], [2.379, 9.578, 20.675], [7.741, 5.671, 18.7], [9.381, 1.604, 20.485], [6.168, 0.559, 16.632], [7.628, 6.804, 22.42], [4.135, 0.311, 18.847], [2.42, 1.294, 18.201], [5.445, 8.503, 17.244], [6.208, 3.336, 17.41], [4.13, 4.0, 22.482], [3.266, 0.929, 14.327], [7.424, 9.516, 16.671], [6.053, 7.088, 18.434], [0.66, 10.774, 18.771], [2.309, 0.87, 16.221], [6.502, 7.561, 13.657], [0.67, 9.468, 16.629], [9.189, 10.696, 16.775], [4.152, 5.939, 18.811], [6.917, 8.629, 14.984], [1.339, 7.328, 12.967], [0.584, 3.471, 13.353]]}, "run_times": ["melt and quench of 2 cells with the learned potential PET-MAD, 64 runs (153 atoms): 3,004 to 7,152 s each on 4 vCPUs (AMD EPYC).", "r²SCAN relaxation, 128 runs (153 atoms): 80 to 699 s each on 16 vCPUs (AMD EPYC, Intel Xeon).", "HSE06 single point, 4 runs (153 atoms): 375 to 753 s each on 16 vCPUs (AMD EPYC, Intel Xeon)."]}